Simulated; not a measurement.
{"formula": "Pu2RuPt3Si4", "space_group": "P-4m2", "property": "magnetic ground state among collinear orders", "method": {"name": "r²SCAN", "program": "dft", "known_error": "On compounds of Ce, Yb and the actinides in our tests, it told rightly whether a magnet has a net moment or is an antiferromagnet in 29 of 41, and gave moments to 30 of 43 that have no magnetic order."}, "notes": ["The moments are spins alone, and a site's is that within a sphere whose radius is about 0.4 of its atom's shortest bond.", "The values with spin–orbit coupling rest on a further run, with no atom moved and the spins started along c. All the others leave it out. A small change in an actinide's spin doesn't show that the coupling matters little.", "A partly filled 5f shell has several states in r²SCAN, and a calculation can end in one that is up to 0.1 eV per atom above the lowest, with another gap and another ranking of the magnetic orders. In our tests, r²SCAN's volumes for metals with moments on plutonium ran from 6% too small to 10% too large.", "The moments on plutonium are the spins alone, without the orbital moment, which opposes the spin and is usually as large or larger. The real moments on plutonium, and their order, may be quite different, and in many such metals they vanish. With five 5f electrons plutonium's real moment is about 1 μB at most, and with six it is zero, so a larger spin here doesn't mean a larger real moment.", "The fillings of the 5f orbitals in these states weren't compared, so some of the difference between them may not be a coupling of the spins.", "DFT can miss strong correlation in the 5f bands of plutonium, so the real states at the Fermi level may be quite different.", "r²SCAN can give a metal moments that are too large, or that the real one lacks, and can choose the wrong order."], "caution": "Some of these results are doubtful; see the notes after them.", "values": {"magnetic_order": "antiferromagnetic", "kind_of_order_is_decided_in_this_method": true, "net_moment_μB_per_formula_unit": 0.0, "site_moments_μB": {"Pu": [4.89, -4.89], "Ru": [0.06, -0.06]}, "with_spin_orbit": {"sizes_of_spin_moments_μB": {"Pu": 4.65}}, "without_it_on_the_same_k_points": {"sizes_of_spin_moments_μB": {"Pu": 4.89}}, "list_of_orders": [{"order": "the ground state's order (spins opposed in half of the Pu–Pu pairs at 4.17 Å, half at 5.74 Å and half at 5.79 Å)", "energy_meV_per_magnetic_atom": -33}, {"order": "parallel spins", "energy_meV_per_magnetic_atom": 0}, {"order": "spins opposed in none of the Pu–Pu pairs at 4.17 Å, all at 5.74 Å and none at 5.79 Å", "energy_meV_per_magnetic_atom": 3.6}, {"order": "spins opposed in all of the Pu–Pu pairs at 4.17 Å, half at 5.74 Å and half at 5.79 Å", "energy_meV_per_magnetic_atom": 6.7}]}, "structure": {"cell": {"a": 4.173, "c": 9.869}, "sites": [["Pu", "2g", 0, 0.5, 0.2543], ["Ru", "1a", 0, 0, 0], ["Pt", "1b", 0.5, 0.5, 0], ["Pt", "2g", 0, 0.5, 0.6247], ["Si", "1c", 0.5, 0.5, 0.5], ["Si", "1d", 0, 0, 0.5], ["Si", "2g", 0, 0.5, 0.8704]], "relaxed_in": "r²SCAN", "starting_structure": "a calculated one from the Alexandria database"}, "ground_state": {"method": "r²SCAN", "program": "dft", "energy_above_hull_meV_per_atom": 0}, "notes_on_the_results": {"notes": ["By their coarse meshes of k-points, the list's energies can be several meV off.", "Spins are opposed in half of the Pu–Pu pairs at 4.17 Å and in half at 5.68 Å. The spins form (100) layers 2.1 Å apart, two up and two down.", "This is the lowest state found from eight collinear starts. The list's distances and energies, per Pu, are from rougher runs with fewer k-points, on the structure relaxed from parallel spins. With the two compared states relaxed and with the full k-points, this state lies 34 meV per Pu below parallel spins. The list leaves out further states, from −24 up.", "In its magnetic order, a distortion shifts atoms by up to 0.01 Å, which is averaged out in the structure that is given."]}}